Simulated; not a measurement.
{"formula": "BiTa7O19", "space_group": "P-6c2", "property": "piezoelectric response", "method": {"name": "r²SCAN, from the Berry phases and stresses of strained cells, the Born charges and the vibrations at Γ, at 0 K", "program": "dft", "known_error": "In our tests of r²SCAN on three crystals like wurtzite, d₃₃ was 2 to 20% from the measured one, and a soft crystal's coefficients, or those whose electrons' and atoms' parts largely cancel, can be much further off."}, "notes": ["The coefficients are the independent ones of one domain, in Voigt's notation, with x along a and y in the plane of a and b. e is for a held strain, and d for a free crystal.", "The values leave out spin–orbit coupling.", "The remaining notes are on the crystal's structure and ground state.", "With spin–orbit coupling a gap in r²SCAN is usually too narrow, so it needn't be nearer the real one than the gap without."], "caution": "Some of these results are doubtful; see the notes after them.", "values": {"largest_longitudinal_e_C_per_m2": 0.62, "largest_longitudinal_d_pC_per_N": null, "largest_shear_d_pC_per_N": null, "size_of_hydrostatic_d_pC_per_N": 0.0, "largest_longitudinal_g_mV_m_per_N": null, "largest_thickness_coupling_k2_percent": 0.4, "largest_shear_thickness_coupling_k2_percent": null, "largest_clamped_film_e31f_C_per_m2": null, "largest_harvesting_figure_GPa": null, "e_C_per_m2": {"e22": -0.62}, "d_pC_per_N": null, "elastic_constants_GPa": {"C11": 255, "C12": 251, "C13": 101, "C33": 392, "C44": 76.5}}, "structure": {"cell": {"a": 6.226, "c": 20.055}, "sites": [["Bi", "2a", 0, 0, 0], ["Ta", "2c", "1/3", "2/3", 0], ["Ta", "12l", 0.0265, 0.3341, 0.1564], ["O", "4g", 0, 0, 0.134], ["O", "4h", "1/3", "2/3", 0.1669], ["O", "6k", 0.0436, 0.2921, 0.25], ["O", "12l", 0.099, 0.3832, 0.0571], ["O", "12l", 0.4209, 0.0875, 0.6537]], "relaxed_in": "r²SCAN", "starting_structure": "a measured one from the Crystallography Open Database"}, "ground_state": {"method": "r²SCAN", "program": "dft", "energy_above_hull_meV_per_atom": 0, "magnetic_order": "none"}, "notes_on_the_results": {"notes": ["Strain coefficient, for a free crystal, as calculated but too unsure to count: d₂₂ = −154 pC/N.", "The longitudinal e is largest in size along the lattice's [1 −1 0], at −0.62 C/m². Of that, −0.04 comes from the electrons with the atoms held, and −0.58 from the atoms' shifts, to which the vibration at 153 cm⁻¹ (52% O and 48% Ta, by kinetic energy) gives −1.20.", "A plate's most nearly longitudinal thickness vibration has a coupling k² of up to 0.4%, with the plate's normal along the lattice's [1 −1 0]. Along it, the static permittivity with the cell held is 39.7, and the stiffness against stretching is 255 GPa. A shear thickness vibration's k² is too unsure to count as a result, since a small error in the forces would change it by more than a quarter.", "A clamped film's transverse coefficient e₃₁,f is too unsure to count as a result, since a small error in the forces would change it by more than a quarter.", "The strain coefficients d are too unsure to count one by one, since together they would change by more than a quarter with C₁₁, C₂₂, … C₆₆ each 1 GPa stiffer and the vibrations stiffer by their likely error. Most of that change comes from the vibrations, the lowest of which is at 41 cm⁻¹. So stiffened, the largest longitudinal d would be 66.1 pC/N, a plate's largest voltage coefficient g would be 155 mV m/N and the largest shear coefficient would be 129 pC/N. The crystal isn't polar, so an equal pressure on all sides gives no polarisation.", "Those oversensitive figures came out as follows: the shear k² 35.2%, e₃₁,f 2.05 C/m², e₃₁,f²/ε 9.7 GPa, the largest longitudinal d 153.9 pC/N, a plate's largest g 283.6 mV m/N and the largest shear coefficient 307.8 pC/N.", "The remaining notes are on the crystal's structure and ground state.", "The ground state's band edges weren't searched for again with spin–orbit coupling, so its gap with that may be too wide.", "Without spin–orbit coupling, a wide gap in r²SCAN of an oxide of Bi is typically within about 10% of the measured edge of absorption."]}, "run_times": {"this_property": ["r²SCAN DFPT Γ-point phonons, permittivity and Born charges with their ground state (54 atoms, 32 k-points, 72-point k-mesh for the field's response in a reduced basis): 45 min on 16 vCPUs (AMD EPYC).", "r²SCAN single point with Berry-phase polarisation, 3 runs (54 atoms, 32 k-points): 9.4 to 10 min each on 4 vCPUs (AMD EPYC), summing to 30 min.", "r²SCAN single point with Berry-phase polarisation, 2 runs (54 atoms, 32 k-points): 82 s to 1.7 min each on 16 vCPUs (AMD EPYC).", "Together these used 15 vCPU-hours."]}}